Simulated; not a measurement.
{"formula": "MgMoO4", "space_group": "Cmcm", "property": "Seebeck coefficient against doping and temperature", "of": {"carriers": "electrons"}, "method": {"name": "Boltzmann equation at a constant relaxation time, on HSE06's bands with spin–orbit coupling, as our own script fitted them to its levels and r²SCAN's", "program": "The DFT code and BoltzTraP2 26.3.1", "known_error": "In our only tests with gaps over 1 eV in r²SCAN, on three oxides and TiCoSb, whose gaps reach 2.2 eV, it fell short of all 14 measured coefficients, typically by a third."}, "notes": ["BoltzTraP2 interpolated the bands from 190 k-points that symmetry leaves distinct, and misses further points near the edges by about 1 meV.", "Each mass is that of one parabolic band with as many electrons and the same conductivity or Seebeck coefficient.", "The values without an axis are for grains of all orientations side by side.", "While one sign of carrier conducts, the coefficient depends on how the relaxation time changes with energy, and not on its length. The second set of values has scattering in proportion to the density of states, which in doped crystals missed measurements by more, nearly always falling short, and sometimes had the wrong sign.", "Doping only moves the Fermi level in the static crystal's bands, which is crude at 10²¹ per cm³. Phonon drag and polarons are left out, and whether the crystal can be so doped or so heated isn't calculated.", "The remaining notes are on the crystal's structure and ground state.", "In a wide-gap oxide of Ti, V, Nb, Ta, Mo or W, the gap in r²SCAN is typically 0 to 15% below the measured edge of absorption, by our tests."], "caution": "Some of these results are doubtful; see the notes after them.", "structure": {"cell": {"a": 5.738, "b": 8.616, "c": 6.351}, "sites": [["Mg", "4a", 0, 0, 0], ["Mo", "4c", 0, 0.3562, 0.25], ["O", "8f", 0, 0.2376, 0.0296], ["O", "8g", 0.2421, 0.9763, 0.25]], "relaxed_in": "r²SCAN", "starting_structure": "a calculated one from the Open Quantum Materials Database"}, "values": {"net_doping_per_cm3": [1e+18, 1e+19, 1e+20, 1e+21], "seebeck_coefficient_microvolt_per_K": {"300 K": [-821, -623, -425, -232], "600 K": [-870, -671, -473, -273], "900 K": [-890, -692, -493, -294]}, "seebeck_coefficient_with_scattering_by_density_of_states_microvolt_per_K": {"300 K": [-705, -507, -314, -160], "600 K": [-825, -627, -429, -237], "900 K": [-865, -666, -468, -271]}, "seebeck_coefficient_by_axis_microvolt_per_K": {"a": {"300 K": [-816, -617, -420, -228], "600 K": [-869, -670, -472, -273], "900 K": [-891, -692, -494, -295]}, "b": {"300 K": [-829, -631, -433, -235], "600 K": [-867, -669, -470, -270], "900 K": [-887, -688, -490, -290]}, "c": {"300 K": [-818, -620, -423, -237], "600 K": [-876, -677, -479, -280], "900 K": [-894, -695, -497, -297]}}, "conductivity_over_relaxation_time_1e18_per_ohm_m_s": {"300 K": [0.005, 0.05, 0.5, 4.8], "600 K": [0.004, 0.04, 0.4, 3.9], "900 K": [0.0031, 0.031, 0.31, 3.0]}, "conductivity_over_relaxation_time_by_axis_1e18_per_ohm_m_s": {"a": {"300 K": [0.0069, 0.069, 0.68, 6.5], "600 K": [0.0053, 0.053, 0.53, 5.1], "900 K": [0.0041, 0.041, 0.41, 4.0]}, "b": {"300 K": [0.0053, 0.053, 0.53, 5.3], "600 K": [0.0043, 0.043, 0.42, 4.1], "900 K": [0.0033, 0.033, 0.33, 3.2]}, "c": {"300 K": [0.0029, 0.029, 0.28, 2.7], "600 K": [0.0023, 0.023, 0.23, 2.3], "900 K": [0.0019, 0.019, 0.19, 1.8]}}, "fermi_level_above_the_conduction_band_bottom_eV": {"300 K": [-0.17, -0.11, -0.05, 0.01], "600 K": [-0.41, -0.29, -0.17, -0.05], "900 K": [-0.66, -0.48, -0.31, -0.12]}, "conductivity_mass_in_electron_masses": {"300 K": [5.6, 5.6, 5.6, 5.8], "600 K": [7.1, 7.1, 7.1, 7.3], "900 K": [9.1, 9.1, 9.1, 9.3]}, "seebeck_mass_in_electron_masses": {"300 K": [13, 13, 13, 13], "600 K": [9.2, 9.2, 9.2, 8.9], "900 K": [7.2, 7.2, 7.2, 6.9]}, "highest_power_factor_over_relaxation_time_1e10_W_per_m_K2_s": {"300 K": 26, "600 K": 29, "900 K": 26}, "doping_at_that_power_factor_per_cm3": {"300 K": 1e+21, "600 K": 1e+21, "900 K": 1e+21}, "seebeck_coefficient_at_that_power_factor_microvolt_per_K": {"300 K": -232, "600 K": -273, "900 K": -294}, "gap_of_these_bands_eV": 5.43}, "ground_state": {"method": "r²SCAN", "program": "dft", "energy_above_hull_meV_per_atom": 8, "magnetic_order": "none"}, "notes_on_the_results": {"notes": ["The electrons are so heavy that they may hop rather than move in bands, which the calculation assumes.", "The bands are r²SCAN's, corrected by a fit to HSE06's own levels at 42 k-points. Near the edges the fit misses a point that is left out of it by about 2 meV, on average.", "The bands have a gap of 5.43 eV, against a gap of 4.33 eV in r²SCAN with spin–orbit coupling.", "Within 0.3 eV of their bottom, the conduction bands have minima at Γ (one valley), at a point near k = (0.26, 1, 0) (2 valleys, 0.03 eV higher), at a point near k = (0.71, 0, 0.5) (2 valleys, 0.06 eV higher), at Γ (one valley, 0.10 eV higher) and further off at other points. Here k is in the reciprocal axes of the conventional cell. Valleys with a barrier of under 15 meV between them count as one.", "The highest power factor is sought among the dopings of 10¹⁷ to 10²¹ per cm³ that give the coefficient the carriers' own sign, and leave the Fermi level within 0.5 eV of the gap. At 300, 600 and 900 K it is still rising at one of those limits.", "The remaining notes are on the crystal's structure and ground state.", "The crystal lies 8 meV per atom above another structure of this formula, a measured one (COD 2300504) in space group C2/m."]}, "run_times": {"this_property": ["r²SCAN+SOC single point with band energies, 5 runs (12 atoms, 60 k-points): from 7 s (bands at 12 k-points) to 18 s (bands at 124 k-points) on 16 vCPUs (AMD EPYC), summing to 57 s.", "Gaussian-process model of a hybrid's correction to the bands, 3 runs: 2 s each on 4 vCPUs (Intel Xeon), summing to 6 s.", "HSE06+SOC single point with band energies, 2 runs (12 atoms, 36 k-points, light settings): 52 s (bands at 12 k-points) and 54 s (bands at 18 k-points) on 16 vCPUs (AMD EPYC).", "BoltzTraP2, band interpolation and Boltzmann transport (12 atoms, 13 bands, 190 irreducible k-points): 8 s on 4 vCPUs (Intel Xeon).", "BoltzTraP2, band interpolation and search for valleys (12 atoms, 13 bands, 190 irreducible k-points): 3 s on 4 vCPUs (Intel Xeon).", "Together these used 45 vCPU-minutes."]}}